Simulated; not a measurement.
{"formula": "C10H9I3N2", "space_group": "P-1", "property": "band gap", "method": {"name": "HSE06, without phonons or spin–orbit coupling, but for the values that name the coupling", "program": "dft", "known_error": ""}, "notes": ["The change that spin–orbit coupling makes to the gap is from HSE06 made self-consistent with it.", "Coordinates of k are in the reciprocal axes of the conventional cell."], "values": {"band_gap_eV": 2.15, "gap_type": "direct", "valence_top_at": "zone-boundary point k = (0.5, −0.5, 0.5)", "conduction_bottom_at": "zone-boundary point k = (0.5, −0.5, 0.5)", "least_direct_gap_eV": 2.15, "band_gap_with_spin_orbit_eV": 1.98, "gap_type_with_spin_orbit": "indirect, but nearly direct", "least_direct_gap_with_spin_orbit_eV": 2.0}, "structure": {"cell": {"a": 8.76, "b": 9.647, "c": 9.451, "alpha": 109.05, "beta": 101.63, "gamma": 110.85}, "sites": [["C", "2i", 0.1102, 0.1734, 0.3776], ["C", "2i", 0.118, 0.0349, 0.3825], ["C", "2i", 0.1665, 0.4867, 0.3533], ["C", "2i", 0.172, 0.6335, 0.3585], ["C", "2i", 0.2299, 0.4792, 0.4971], ["C", "2i", 0.2357, 0.3289, 0.4974], ["C", "2i", 0.29, 0.619, 0.6408], ["C", "2i", 0.2872, 0.7595, 0.6349], ["C", "2i", 0.3688, 0.1957, 0.6163], ["C", "2i", 0.3674, 0.3385, 0.6178], ["H", "2i", 0.006, 0.1592, 0.2815], ["H", "2i", 0.0245, 0.9109, 0.2939], ["H", "2i", 0.1184, 0.3827, 0.2379], ["H", "2i", 0.1283, 0.6446, 0.2487], ["H", "2i", 0.2437, 0.9345, 0.5006], ["H", "2i", 0.3355, 0.6191, 0.7562], ["H", "2i", 0.3325, 0.8697, 0.7446], ["H", "2i", 0.4662, 0.1953, 0.7074], ["H", "2i", 0.4688, 0.4557, 0.7124], ["N", "2i", 0.2316, 0.7675, 0.4965], ["N", "2i", 0.2449, 0.0489, 0.5008], ["I", "2i", 0.2383, 0.4478, 0.9671], ["I", "2i", 0.2633, 0.1693, 0.0182], ["I", "2i", 0.2691, 0.8804, 0.061]], "relaxed_in": "r²SCAN+rVV10", "starting_structure": "a measured one from the Crystallography Open Database"}, "ground_state": {"method": "r²SCAN+rVV10", "program": "dft", "energy_above_hull_meV_per_atom": 220, "band_gap_eV": 1.58, "band_gap_with_spin_orbit_eV": 1.43, "magnetic_order": "none"}, "notes_on_the_results": {"notes": ["The valence bands are as high at the zone-boundary point k = (0.5, −0.5, 0), to within 0.01 eV."]}, "run_times": {"this_property": ["HSE06 single point with band energies, 3 runs (48 atoms): from 26 s (8 k-points, bands at 3 k-points) to 48 s (18 k-points, bands at 9 k-points) on 32 vCPUs (Intel Xeon), summing to 1.8 min.", "HSE06+SOC single point with band energies (48 atoms, 8 k-points, bands at 3 k-points): 3.3 min on 32 vCPUs (Intel Xeon).", "Together these used 2.7 vCPU-hours."]}}